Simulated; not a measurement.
{"formula": "La3RhIn3Ge2", "space_group": "P-62m", "property": "optical response and colour of a metal", "method": {"name": "r²SCAN", "program": "dft", "known_error": "In our tests on 21 metals, its reflectance near 633 nm missed the measured one by 4 percentage points in the median, but by 19 to 28 in copper, TiN and AuAl₂, and in an earlier test by 38 in VN."}, "notes": ["The spectrum is that of independent particles, without local fields or spin–orbit coupling. The free electrons' damping isn't calculated, but taken as 0.1 eV. The transitions between bands are smeared by 0.1 eV, and their lifetimes, which would smooth peaks and dips, are left out.", "A reflectance is a flat surface's at normal incidence, and the colour is that of its mirror reflection in daylight. They and ε are means over polarisations. The film is free-standing and has that mean ε, and the sunlight is AM1.5G. The sphere is far smaller than the wavelength, and a value for a range is a mean over photon energy. The dip is the lowest clear local minimum from 390 to 750 nm, and its place is only rough.", "r²SCAN misplaces the f levels of La, so the transitions from or to them are unreliable.", "The lowest plasmon is taken as the first energy at which ε₁ rises through zero with an ε₂ under 2, or under 5 if that zero is sharp. The strongest peak of energy loss can lie far higher. Over 8 eV ε₁ often grazes zero, so the plasmon can be many eV wide, and another zero could have counted. Its energy hasn't been tested against measurement."], "values": {"unscreened_plasma_energy_of_free_electrons_eV": 2.37, "least_unscreened_plasma_energy_over_polarisations_eV": 2.05, "polarisation_of_plasmon_and_onset": "along c", "lowest_plasmon_eV": 13.1, "interband_onset_eV": null, "reflectance_percent": {"450 nm": 52, "550 nm": 49, "633 nm": 53, "650 nm": 52}, "permittivity_at_633_nm": {"ε1": 7.2, "ε2": 27}, "dip_in_reflectance": {"wavelength_nm": 490, "reflectance_percent": 49}, "interband_ε2": {"0.5 eV": 9.7, "0.75 eV": 14, "1 eV": 19, "1.25 eV": 23, "1.5 eV": 31, "2 eV": 26, "3 eV": 20, "5 eV": 6.8}, "colour_CIELAB": {"L*": 76, "a*": 4, "b*": -1, "C*": 4}, "sunlight_absorbed_by_an_opaque_piece_percent": 48, "daylight_through_a_10_nm_film_percent": 21, "width_of_hyperbolic_range_eV": 0.01, "absorption_of_a_small_sphere_in_water_um2_per_um3": {"400 to 700 nm": 11, "700 to 1350 nm": 3.4}, "mean_interband_ε2_from_800_to_2500_nm": 20}, "structure": {"cell": {"a": 7.539, "c": 4.501}, "sites": [["La", "3f", 0.4048, 0, 0], ["Rh", "1a", 0, 0, 0], ["In", "3g", 0.7649, 0, 0.5], ["Ge", "2d", "1/3", "2/3", 0.5]], "relaxed_in": "r²SCAN", "starting_structure": "a calculated one from the Alexandria database"}, "ground_state": {"method": "r²SCAN", "program": "dft", "energy_above_hull_meV_per_atom": 0, "magnetic_order": "none"}, "notes_on_the_results": {"notes": ["The free electrons' plasma energy is 2.37 eV (2.0 across c and 2.9 along c). The plasmon is given for light polarised along c, where the crystal conducts best. That polarisation's ε₁ first rises through zero at 0.51 eV, but with an ε₂ of 7.0 that is too damped to count as a plasmon. The lowest zero that is sharp, or has little loss, is the plasmon at 13.10 eV.", "Up to 8 eV, the mean ε₂ of the transitions between bands has a local peak of 31 at 1.5 eV. For light polarised along c, the ε₂ of the transitions between bands is already over 1 at 0.3 eV, the lowest energy that is looked at, so no onset is given. A clear window, in which it stays under 1 just above the plasmon, is looked for only where the plasmon lies under 5 eV.", "At 633 nm, by axis, ε is 8.2 + 34i across c and 5.2 + 12i along c. Depending on the polarisation, it reflects 59% across c and 40% along c, a contrast of 18 points by the unrounded values.", "The absorption of a small sphere of it in water has no strong, clear peak between 0.5 and 5 eV, but rises to 75 μm² per μm³ by 5 eV. The sphere's plasmon needs ε₁ near −3.5 and a small ε₂.", "From 4.72 eV to 5.06 eV, ε₁ is negative for one polarisation and positive for another, and that is the widest of several such stretches. But to count as hyperbolic it has to be larger in size than ε₂ in both, and no such range is 0.05 eV wide. Within that stretch it comes nearest at 4.96 eV, where ε is −5.2 + 5.9i across c and 0.33 + 8.4i along c."]}, "run_times": {"this_property": ["r²SCAN single point with independent-particle optics (9 atoms, 360 k-points, 163 bands, k·p interpolation between the k-points): 2.0 min on 4 vCPUs (AMD EPYC)."]}}